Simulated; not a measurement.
{"formula": "MgCd3S4", "space_group": "P-43m", "property": "point defect", "of": {"defect": "interstitial H"}, "method": {"name": "HSE06 supercell at one k-point, with the atoms held where r²SCAN+rVV10 left them after a search in PBEsol, and corrected for its size", "program": "VASP 6.6.1, with our DFT code for the band gap and the permittivities, and pydefect 0.10.1 for the correction", "known_error": "Hydrogen's levels were 0.09 eV from measured ones on average in eight semiconductors."}, "notes": ["Charges from +1 to −1 were calculated, in a supercell of 48 atoms whose images lie 10.0 Å apart. There, at one mean-value k-point, away from Γ, VASP relaxed ten defect structures with PBEsol, and then, with r²SCAN+rVV10, the best at each charge that the defect held. A relaxation stops, often at its first step in the second functional, once it is predicted to gain under 4 meV more in the first or 8 meV in the second, and that gain is counted. One that runs out of steps may have up to 50 meV left. The size correction (after Kumagai and Oba) uses a static permittivity of 8.1.", "Only its likeliest places were calculated, so a lower one may have been missed. Only the nearest neighbours are listed, so longer bonds may be left out.", "The remaining notes are on the crystal's structure and ground state.", "The gap in r²SCAN+rVV10 is typically 20 to 30% too narrow, by our tests."], "caution": "Some of these results are doubtful; see the notes after them.", "structure": {"cell": {"a": 5.798}, "sites": [["Mg", "1a", 0, 0, 0], ["Cd", "3c", 0, 0.5, 0.5], ["S", "4e", 0.2435, 0.2435, 0.2435]], "relaxed_in": "r²SCAN+rVV10", "starting_structure": "a calculated one from the Alexandria database"}, "values": {"host_band_gap_eV": 2.7, "stable_charges": [1, -1], "transition_levels": [{"charges": "+1/-1", "above_valence_band_eV": 2.28, "below_conduction_band_eV": 0.42}]}, "ground_state": {"method": "r²SCAN+rVV10", "program": "our DFT code", "energy_above_hull_meV_per_atom": 17, "magnetic_order": "none"}, "notes_on_the_results": {"notes": ["VASP then ran HSE06 on four of the defect's structures and on the perfect cell, with the atoms held. Those are the states that were stable in r²SCAN or might become so, and the hybrid hasn't tested any other charge. The valence-band top is the perfect cell's highest level, moved by r²SCAN's step from its k-point to the true top, and the gap of 2.7 eV is HSE06's by our DFT code.", "As the Fermi level rises through the gap, the defect's charge goes from +1 to −1. (+1/−1) lies 2.28 eV above the valence-band top and 0.42 eV below the conduction-band bottom. It takes more than one electron at once (negative U), and there the charge 0 lies 0.37 eV higher by a hydrogen-like estimate.", "Counting from the valence-band top, the study from r²SCAN+rVV10's energies, in the same gap, has (+1/−1) at 2.12 eV.", "At a charge of +1, it has 1 S at 1.34 Å. At a charge of −1, it has 1 Mg at 2.05 Å and 3 Cd at 2.20 to 2.36 Å.", "HSE06 often makes so wide a gap too narrow, by a few tenths of an eV or, in the widest, by over 2 eV, so levels may lie further from one edge or both than is given, and one just inside the true gap may be missed."]}, "run_times": {"this_property": ["Our DFT code, r²SCAN single point, 2 runs (8 atoms): 6 s (54 k-points) and 8 s (256 k-points) on 4 vCPUs (AMD EPYC).", "Our DFT code, r²SCAN single point with band energies, 3 runs (8 atoms): from 7 s (54 k-points, bands at 2 k-points) to 9 s (54 k-points, bands at 19 k-points) on 4 vCPUs (AMD EPYC), summing to 24 s.", "Our DFT code, HSE06 single point (8 atoms, 54 k-points): 14 s on 16 vCPUs (AMD EPYC).", "Our DFT code, r²SCAN DFPT Γ-point phonons, permittivity and Born charges with their ground state (8 atoms, 5×5×5 k-mesh, further k-points of its own for the field's response): 25 s on 16 vCPUs (AMD EPYC).", "pydefect, finite-size charge corrections, 15 runs: 2 to 4 s each on 4 vCPUs (AMD EPYC), summing to 38 s.", "Its runs, timed or not, include those on the perfect crystal, and the semilocal search for the defect's structures."]}}